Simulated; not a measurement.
{"formula": "Rb2PbNpO6", "space_group": "Fm-3m", "property": "band gap", "method": {"name": "HSE06, without phonons or spin–orbit coupling", "program": "dft", "known_error": "We have no test on such magnets, and in our tests on four magnetic dioxides of actinides HSE06 missed the measured gap by 0.3 eV on average."}, "notes": ["Whether the gap is direct is judged in the zone of the magnetic cell, which is twice as large as the crystal's primitive cell and folds its bands.", "Spin–orbit coupling, which is left out, splits a partly filled f shell, and may change this gap markedly.", "The remaining notes are on the crystal's structure and ground state.", "A partly filled 5f shell has several states in r²SCAN, and a calculation can end in one that is up to 0.1 eV per atom above the lowest, with another gap and another ranking of the magnetic orders.", "The ground state's moments on neptunium are the spins alone, without the orbital moments that spin–orbit coupling brings. The real moments on neptunium, and their order, may be quite different, or they may vanish.", "r²SCAN puts the filled 5f levels of neptunium too high and the empty ones too low, so the real gap may be much wider than r²SCAN's, as it was by 1.5 to 2 eV in our tests of three dioxides.", "r²SCAN can choose the wrong magnetic order, or give one to a crystal that really has none."], "structure": {"cell": {"a": 8.524}, "sites": [["Rb", "8c", 0.25, 0.25, 0.25], ["Pb", "4a", 0, 0, 0], ["Np", "4b", 0.5, 0.5, 0.5], ["O", "24e", 0.258, 0, 0]], "relaxed_in": "r²SCAN", "starting_structure": "a calculated one from the Alexandria database"}, "values": {"band_gap_eV": 2.45, "gap_type": "direct", "least_direct_gap_eV": 2.45, "band_gap_with_spin_orbit_eV": null}, "ground_state": {"method": "r²SCAN", "program": "dft", "energy_above_hull_meV_per_atom": 22, "band_gap_eV": 1.25, "band_gap_with_spin_orbit_eV": 1.17, "magnetic_order": "antiferromagnetic"}, "notes_on_the_results": {"notes": ["HSE06 with spin–orbit coupling isn't set up here for magnets. The change that the coupling makes in r²SCAN would leave a gap of 2.36 eV, but what it does to this partly filled shell there needn't hold in HSE06."]}, "run_times": {"this_property": ["HSE06 single point with band energies, 2 runs (20 atoms, 32 k-points, bands at 1 k-point, spin-polarised): 82 to 99 s each on 16 vCPUs (AMD EPYC).", "PBEsol+U single point, 2 runs (20 atoms, 8 k-points, spin-polarised): 14 to 17 s each on 4 vCPUs (Intel Xeon).", "PBEsol+U search for the lowest filling of the orbitals (20 atoms, 8 k-points, spin-polarised, light settings): 9 s on 4 vCPUs (Intel Xeon).", "Together these used 51 vCPU-minutes."]}}